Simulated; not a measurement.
{"material": "amorphous SiO₂/largely crystalline HfO₂ with an oxide layer of 75% Th and 25% Sr", "family": "dipole layers between amorphous silica and largely crystalline hafnia", "design": {"dopant": "Sr", "codopant": "Th", "share": 75}, "added_cations_1e14_per_cm2": {"Sr": 1.81, "Th": 5.44}, "method": "Learned potentials made this structure. NEP89 quenched the two films, and PET-MAD relaxed them, and then, with every mass set to 25 u, melted the middle of the stack at 5000 K, held it at 3200 K for 4.5 ps, cooled it to 1400 K in 9 ps and then to 100 K, and relaxed it. r²SCAN at 500 eV (PAW, Γ point, dipole correction) then relaxed it for up to 12 steps, towards 0.12 eV/Å. Atoms tagged 0 stayed where the potentials put them, and those tagged 2 moved as one body. The undoped stacks' and crystalline oxides' values were calculated beforehand in the DFT code, with the same PAW files. A threshold shift is the vacuum step of a blank, which is the same stack with a layer of HfO₂, less this stack's.", "check_against_measurements": "This method missed its check: for six elements, differences between mean shifts were 0.32 V off, where 0.25 was allowed and predicting no change gives 0.44. That supports a large change's direction, and not its size. The other quantities are unchecked. Measured with Sr alone, in other stacks: the most negative of five caps of unknown dose (Kirsch et al., Applied Physics Letters, 2008), whose shifts were 0.25 to 0.6 V in size (Sivasubramani et al., VLSI Symposium 2007). No measured shift was compared for Th.", "limits": "There is no silicon channel, gate metal or fixed charge, and the layer was put at the interface by hand. The potentials have no explicit long-range electrostatics. PET-MAD's energies favour large dipoles more than r²SCAN's do, so it probably exaggerates differences between layers. The slab's free faces can set its gap. The melt's height is fixed by an assumed volume for each oxide, which the added thickness mostly repeats.", "note": "This is one small glass. Its step scatters from glass to glass by 0.6 to 1.2 V, depending on the layer, so only the mean of many is a prediction. A state's shares are as the DFT code divides it among the atoms, and another division would give other shares.", "zero_of_the_shifts": "The blank only adds HfO₂ to HfO₂, which should shift nothing, yet its vacuum step lies 0.26 ± 0.05 V from that of the stack with no layer, for an unknown cause. So the zero of these shifts is unsure by about that much, and those from the blank were mostly more negative than the measured ones.", "threshold_shift_of_all_cells_V": {"mean": -0.555, "standard_error": 0.072, "cells": 128, "mean_from_the_stack_with_no_layer": -0.291}, "r2SCAN": {"vacuum_step_hafnia_less_silica_eV": -1.028, "slab_gap_eV": 4.22, "highest_filled_state_shares": {"O": 0.95, "Si": 0.01, "Hf": 0.01, "Th": 0.02, "Sr": 0.0}, "lowest_empty_state_shares": {"O": 0.41, "Si": 0.0, "Hf": 0.53, "Th": 0.06, "Sr": 0.0}, "threshold_shift_V": -0.239, "largest_force_left_eV_per_angstrom": 0.241, "dopants": {"Sr": {"effective_coordination_number": 5.87, "oxygen_bond_angstrom": 2.66, "share_of_its_oxygens_on_Si": 0.71, "share_of_its_oxygens_on_Hf": 0.29}, "Th": {"effective_coordination_number": 5.51, "oxygen_bond_angstrom": 2.335, "share_of_its_oxygens_on_Si": 0.6, "share_of_its_oxygens_on_Hf": 0.24}}, "Si_O_Si_bridges": 40, "oxygens_on_one_Si": 16, "O_O_bonds": 0}, "structure_from_the_learned_potentials": {"cell_angstrom": [10.5, 10.5, 30.0], "elements": "O O Si O O O O O O Si Si O Si Si Si O O O Si O O O Si O O O Si Si O O Si O O O Si O Si O O Si O O O O O Si O Si O Si Si O O Si Si Si O O O O O Si O O O O Si Si O O O O Hf O O Hf Hf O O Hf O O O Hf O O O O O O O O O Hf O O O Hf Hf O O Hf O Hf O O Hf O Hf O Hf O O O Hf O Hf Hf O O O O O Hf Hf O Hf Hf Hf Hf O O O O O O Hf O O O O Hf O O Th Th Th Th O O O O O Sr O O O O O O O O Th O Th Sr", "tags": "0111101110000010111110111110000101101110001000100110001101101110110101012112212111112221121122221122211112222121211112222211211211111122112222221111111111111111111111", "positions_angstrom": [[4.499, 5.243, 8.294], [1.108, 8.656, 10.469], [4.62, 2.418, 13.354], [6.649, 8.195, 11.932], [3.992, 4.494, 10.66], [5.368, 9.921, 8.124], [4.366, 0.965, 13.899], [9.768, 0.118, 10.272], [10.158, 5.669, 10.87], [0.792, 3.009, 8.944], [7.914, 2.068, 6.67], [8.447, 5.785, 8.803], [2.76, 0.124, 5.93], [0.438, 2.083, 6.16], [8.847, 6.373, 10.252], [2.792, 8.955, 5.516], [1.785, 4.725, 11.994], [9.094, 7.972, 10.115], [0.289, 5.376, 12.343], [7.682, 5.933, 11.35], [3.08, 8.137, 12.31], [0.823, 3.657, 5.775], [5.396, 4.666, 15.676], [6.12, 0.96, 10.15], [9.841, 9.129, 12.37], [8.213, 1.96, 11.483], [2.873, 1.248, 17.173], [3.788, 9.513, 8.317], [1.086, 4.467, 8.226], [6.609, 2.054, 5.665], [2.963, 7.455, 6.347], [2.89, 6.764, 10.08], [4.731, 3.863, 6.04], [5.898, 2.46, 12.312], [4.171, 5.832, 9.751], [4.02, 1.155, 5.511], [2.741, 3.645, 11.213], [3.281, 2.822, 12.507], [1.926, 2.24, 16.326], [8.201, 5.135, 7.346], [9.337, 1.757, 5.917], [6.716, 5.608, 6.777], [0.208, 1.698, 12.283], [8.079, 3.522, 7.374], [2.84, 0.066, 7.549], [6.01, 0.874, 8.539], [5.481, 6.662, 10.19], [5.057, 2.26, 6.197], [9.622, 5.495, 6.576], [9.752, 1.585, 11.014], [6.762, 1.269, 11.603], [3.342, 8.028, 7.824], [1.396, 0.926, 5.469], [5.08, 5.308, 6.765], [2.656, 8.266, 10.751], [6.222, 6.681, 11.625], [7.493, 1.018, 7.86], [4.343, 0.936, 16.557], [2.235, 7.768, 15.208], [1.676, 6.366, 6.364], [2.048, 2.842, 10.003], [6.757, 9.069, 13.273], [10.006, 2.751, 9.878], [4.261, 6.503, 5.966], [3.518, 9.396, 9.92], [8.015, 8.701, 14.259], [0.707, 5.04, 6.713], [10.087, 9.098, 10.798], [0.707, 1.94, 7.742], [9.958, 4.345, 13.227], [5.08, 1.998, 7.81], [6.853, 0.08, 12.679], [9.007, 4.792, 22.992], [5.597, 10.351, 20.884], [3.841, 9.889, 19.192], [3.756, 2.205, 24.097], [7.256, 2.206, 24.099], [5.507, 3.761, 17.013], [5.505, 6.154, 24.472], [1.932, 9.07, 19.04], [5.57, 8.834, 16.968], [5.359, 7.508, 20.205], [8.67, 9.294, 16.949], [9.055, 9.08, 18.968], [0.252, 8.929, 22.716], [9.008, 3.35, 24.521], [3.755, 8.928, 22.713], [5.585, 5.065, 20.77], [2.248, 10.197, 17.227], [3.76, 6.206, 22.513], [3.697, 4.698, 18.966], [6.846, 5.396, 15.423], [7.25, 8.927, 22.714], [9.0, 10.041, 22.999], [7.254, 6.208, 22.513], [9.001, 0.906, 24.471], [1.966, 7.627, 20.672], [0.26, 6.518, 20.379], [5.503, 10.044, 23.002], [7.26, 3.678, 22.705], [2.005, 3.348, 24.515], [0.214, 1.147, 20.448], [7.466, 2.556, 18.726], [5.682, 3.886, 18.997], [9.06, 5.081, 20.84], [0.256, 6.209, 22.512], [5.508, 4.794, 22.99], [5.504, 0.909, 24.478], [0.252, 7.451, 24.102], [8.943, 10.336, 20.801], [3.754, 7.452, 24.102], [1.949, 10.317, 20.815], [9.0, 8.596, 24.526], [5.381, 2.286, 20.202], [9.054, 3.746, 19.317], [7.237, 10.391, 18.859], [7.246, 6.466, 20.351], [0.254, 2.205, 24.096], [2.003, 6.152, 24.468], [3.758, 3.676, 22.703], [2.004, 0.906, 24.469], [0.252, 0.957, 22.512], [2.948, 7.296, 18.408], [7.243, 1.198, 20.414], [7.25, 7.452, 24.103], [1.945, 5.066, 20.834], [1.938, 3.622, 19.348], [2.003, 10.04, 22.997], [5.663, 9.077, 18.939], [3.603, 6.391, 20.231], [0.198, 2.569, 18.922], [8.97, 2.374, 20.772], [2.009, 2.341, 20.835], [7.357, 7.738, 18.654], [3.762, 0.957, 22.514], [2.003, 8.595, 24.524], [3.747, 0.995, 20.437], [9.947, 7.034, 15.901], [7.251, 0.958, 22.515], [0.256, 3.678, 22.701], [5.501, 8.599, 24.531], [2.007, 4.792, 22.99], [9.004, 6.154, 24.47], [5.506, 3.352, 24.516], [0.046, 8.662, 14.347], [0.545, 2.359, 14.458], [3.126, 6.218, 13.663], [1.365, 6.27, 16.772], [0.262, 7.778, 18.627], [0.739, 6.729, 13.104], [5.414, 5.944, 12.784], [4.257, 5.802, 15.621], [1.389, 10.443, 14.509], [7.342, 1.117, 16.61], [3.093, 1.966, 18.642], [5.104, 3.564, 14.427], [5.508, 8.765, 14.257], [7.395, 5.08, 18.87], [0.349, 5.068, 18.786], [0.201, 10.298, 18.955], [1.712, 4.947, 15.105], [9.02, 7.602, 20.519], [3.653, 9.759, 15.157], [9.099, 2.164, 15.204], [7.384, 7.603, 16.205], [7.607, 4.149, 13.346]]}, "structure_after_r2SCAN": {"cell_angstrom": [10.5, 10.5, 30.0], "elements": "O O Si O O O O O O Si Si O Si Si Si O O O Si O O O Si O O O Si Si O O Si O O O Si O Si O O Si O O O O O Si O Si O Si Si O O Si Si Si O O O O O Si O O O O Si Si O O O O Hf O O Hf Hf O O Hf O O O Hf O O O O O O O O O Hf O O O Hf Hf O O Hf O Hf O O Hf O Hf O Hf O O O Hf O Hf Hf O O O O O Hf Hf O Hf Hf Hf Hf O O O O O O Hf O O O O Hf O O Th Th Th Th O O O O O Sr O O O O O O O O Th O Th Sr", "tags": "0111101110000010111110111110000101101110001000100110001101101110110101012112212111112221121122221122211112222121211112222211211211111122112222221111111111111111111111", "positions_angstrom": [[4.499, 5.243, 8.294], [1.107, 8.74, 10.397], [4.602, 2.529, 13.313], [6.432, 8.401, 11.728], [3.967, 4.506, 10.67], [5.368, 9.921, 8.124], [4.594, 1.141, 14.057], [9.728, 0.17, 10.077], [10.169, 5.676, 10.79], [0.792, 3.009, 8.944], [7.914, 2.068, 6.67], [8.447, 5.785, 8.803], [2.76, 0.124, 5.93], [0.438, 2.083, 6.16], [8.88, 6.443, 10.197], [2.792, 8.955, 5.516], [1.764, 4.705, 11.983], [9.144, 8.017, 9.939], [0.276, 5.394, 12.268], [7.744, 6.153, 11.365], [2.989, 8.346, 12.334], [0.823, 3.657, 5.775], [5.283, 4.814, 15.563], [6.04, 0.997, 10.149], [9.72, 9.219, 12.201], [8.161, 2.017, 11.342], [2.113, 1.372, 17.046], [3.788, 9.513, 8.317], [1.086, 4.467, 8.226], [6.609, 2.054, 5.665], [2.963, 7.455, 6.347], [2.945, 6.821, 10.184], [4.731, 3.863, 6.04], [5.887, 2.578, 12.278], [4.177, 5.84, 9.754], [4.02, 1.155, 5.511], [2.721, 3.632, 11.2], [3.246, 2.705, 12.422], [1.146, 2.455, 16.334], [8.201, 5.135, 7.346], [9.337, 1.757, 5.917], [6.716, 5.608, 6.777], [0.145, 1.696, 12.104], [8.079, 3.522, 7.374], [2.84, 0.066, 7.549], [6.01, 0.874, 8.539], [5.537, 6.621, 10.101], [5.057, 2.26, 6.197], [9.622, 5.495, 6.576], [9.67, 1.611, 10.855], [6.719, 1.36, 11.569], [3.342, 8.028, 7.824], [1.396, 0.926, 5.469], [5.08, 5.308, 6.765], [2.639, 8.359, 10.754], [6.237, 6.816, 11.535], [7.493, 1.018, 7.86], [3.583, 1.167, 16.416], [2.063, 7.91, 15.105], [1.676, 6.366, 6.364], [2.031, 2.822, 9.995], [6.643, 9.156, 13.131], [9.95, 2.825, 9.792], [4.261, 6.503, 5.966], [3.534, 9.442, 9.918], [7.842, 8.522, 14.037], [0.707, 5.04, 6.713], [10.066, 9.172, 10.65], [0.707, 1.94, 7.742], [9.926, 4.383, 13.171], [5.08, 1.998, 7.81], [6.858, 0.186, 12.657], [8.294, 4.938, 22.798], [4.914, 10.477, 20.684], [3.15, 10.027, 19.028], [3.042, 2.352, 23.903], [6.542, 2.352, 23.905], [4.958, 3.885, 16.83], [4.791, 6.301, 24.278], [1.226, 9.23, 18.882], [4.852, 9.063, 16.762], [4.678, 7.661, 20.062], [7.996, 9.347, 16.737], [8.369, 9.181, 18.749], [-0.462, 9.075, 22.522], [8.295, 3.496, 24.327], [3.042, 9.074, 22.519], [4.826, 5.205, 20.578], [1.531, 10.329, 17.096], [3.046, 6.352, 22.32], [2.975, 4.845, 18.714], [6.835, 5.297, 15.464], [6.536, 9.073, 22.52], [8.287, 10.187, 22.805], [6.54, 6.354, 22.32], [8.288, 1.052, 24.278], [1.291, 7.744, 20.49], [-0.425, 6.642, 20.168], [4.79, 10.191, 22.808], [6.546, 3.824, 22.512], [1.291, 3.494, 24.321], [-0.508, 1.283, 20.261], [6.776, 2.668, 18.535], [4.967, 3.999, 18.822], [8.369, 5.22, 20.647], [-0.458, 6.355, 22.318], [4.795, 4.94, 22.796], [4.791, 1.056, 24.284], [-0.461, 7.598, 23.908], [8.23, 10.462, 20.612], [3.04, 7.598, 23.908], [1.233, 10.451, 20.624], [8.286, 8.742, 24.332], [4.683, 2.413, 20.029], [8.346, 3.879, 19.131], [6.554, 10.506, 18.643], [6.536, 6.604, 20.152], [-0.46, 2.351, 23.902], [1.29, 6.299, 24.274], [3.044, 3.823, 22.51], [1.29, 1.052, 24.275], [-0.462, 1.104, 22.318], [2.39, 7.48, 18.266], [6.554, 1.316, 20.202], [6.537, 7.598, 23.909], [1.268, 5.194, 20.654], [1.229, 3.734, 19.185], [1.29, 10.186, 22.803], [4.966, 9.216, 18.762], [2.938, 6.513, 20.075], [-0.513, 2.698, 18.758], [8.256, 2.517, 20.591], [1.286, 2.473, 20.679], [6.613, 7.843, 18.425], [3.048, 1.104, 22.321], [1.29, 8.741, 24.331], [3.056, 1.125, 20.258], [9.872, 7.105, 15.721], [6.538, 1.104, 22.321], [-0.458, 3.824, 22.508], [4.787, 8.745, 24.337], [1.294, 4.938, 22.796], [8.291, 6.301, 24.276], [4.793, 3.498, 24.323], [-0.176, 8.662, 14.201], [0.148, 2.291, 14.262], [3.104, 6.369, 13.593], [1.138, 6.332, 16.657], [-0.382, 7.912, 18.477], [0.67, 6.783, 12.981], [5.456, 6.122, 12.737], [4.498, 6.242, 15.507], [1.164, 10.596, 14.377], [6.763, 1.26, 16.299], [2.392, 2.078, 18.515], [4.876, 3.87, 14.236], [5.406, 8.939, 14.177], [6.66, 5.189, 18.726], [-0.296, 5.2, 18.598], [-0.524, 10.44, 18.767], [1.922, 5.161, 14.996], [8.303, 7.725, 20.29], [3.336, 9.928, 15.037], [8.595, 2.226, 14.827], [6.656, 7.729, 15.966], [7.546, 4.265, 13.323]]}, "run_times": ["melt and quench of 2 cells with the learned potential PET-MAD, 64 runs (166 atoms): 2,112 to 5,669 s each on 4 vCPUs (AMD EPYC, Intel Xeon).", "r²SCAN relaxation, 128 runs (166 atoms): 172 to 1,540 s each on 16 vCPUs (AMD EPYC, Intel Xeon).", "HSE06 single point, 4 runs (166 atoms): 456 to 964 s each on 16 vCPUs (AMD EPYC, Intel Xeon)."]}